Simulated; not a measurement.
{"material": "amorphous SiO₂/largely crystalline HfO₂ with an oxide layer of 50% Al and 50% Ca", "family": "dipole layers between amorphous silica and largely crystalline hafnia", "design": {"dopant": "Ca", "codopant": "Al", "share": 50}, "added_cations_1e14_per_cm2": {"Al": 3.63, "Ca": 3.63}, "method": "Learned potentials made this structure. NEP89 quenched the two films, and PET-MAD relaxed them, and then, with every mass set to 25 u, melted the middle of the stack at 5000 K, held it at 3200 K for 4.5 ps, cooled it to 1400 K in 9 ps and then to 100 K, and relaxed it. r²SCAN at 500 eV (PAW, Γ point, dipole correction) then relaxed it for up to 12 steps, towards 0.12 eV/Å. Atoms tagged 0 stayed where the potentials put them, and those tagged 2 moved as one body. The undoped stacks' and crystalline oxides' values were calculated beforehand in the DFT code, with the same PAW files. A threshold shift is the vacuum step of a blank, which is the same stack with a layer of HfO₂, less this stack's.", "check_against_measurements": "This method missed its check: for six elements, differences between mean shifts were 0.32 V off, where 0.25 was allowed and predicting no change gives 0.44. That supports a large change's direction, and not its size. The other quantities are unchecked. Measured with Al alone, in other stacks: +40 mV for each 10¹⁴/cm² (Suarez-Segovia et al., IEEE Electron Device Letters), and +0.12 V for 0.56 nm of its oxide (Zheng et al., IEEE Transactions on Electron Devices, 2022). No measured shift was compared for Ca.", "limits": "There is no silicon channel, gate metal or fixed charge, and the layer was put at the interface by hand. The potentials have no explicit long-range electrostatics. PET-MAD's energies favour large dipoles more than r²SCAN's do, so it probably exaggerates differences between layers. The slab's free faces can set its gap. The melt's height is fixed by an assumed volume for each oxide, which the added thickness mostly repeats.", "note": "This is one small glass. Its step scatters from glass to glass by 0.6 to 1.2 V, depending on the layer, so only the mean of many is a prediction. A state's shares are as the DFT code divides it among the atoms, and another division would give other shares.", "zero_of_the_shifts": "The blank only adds HfO₂ to HfO₂, which should shift nothing, yet its vacuum step lies 0.26 ± 0.05 V from that of the stack with no layer, for an unknown cause. So the zero of these shifts is unsure by about that much, and those from the blank were mostly more negative than the measured ones.", "threshold_shift_of_all_cells_V": {"mean": -0.407, "standard_error": 0.08, "cells": 128, "mean_from_the_stack_with_no_layer": -0.143}, "r2SCAN": {"vacuum_step_hafnia_less_silica_eV": -2.195, "slab_gap_eV": 3.18, "highest_filled_state_shares": {"Si": 0.04, "O": 0.94, "Hf": 0.0, "Ca": 0.01, "Al": 0.0}, "lowest_empty_state_shares": {"Si": 0.0, "O": 0.4, "Hf": 0.6, "Ca": 0.0, "Al": 0.0}, "threshold_shift_V": 0.282, "largest_force_left_eV_per_angstrom": 0.085, "dopants": {"Al": {"effective_coordination_number": 3.94, "oxygen_bond_angstrom": 1.767, "share_of_its_oxygens_on_Si": 0.67, "share_of_its_oxygens_on_Hf": 0.4}, "Ca": {"effective_coordination_number": 5.13, "oxygen_bond_angstrom": 2.34, "share_of_its_oxygens_on_Si": 0.7, "share_of_its_oxygens_on_Hf": 0.25}}, "Si_O_Si_bridges": 40, "oxygens_on_one_Si": 16, "O_O_bonds": 0}, "structure_from_the_learned_potentials": {"cell_angstrom": [10.5, 10.5, 28.0], "elements": "Si Si O O O O Si Si O Si Si Si O O Si O O O O O Si Si Si O Si Si O O Si Si O Si O O O O O Si Si O O O O O O O O O O O Si O Si O O O Si O O O Si O O O O O O O O Si Si O O O O O O O O Hf Hf O Hf Hf O O Hf O O Hf Hf O O O Hf O O O O O O O Hf O O Hf Hf Hf Hf O O Hf Hf O O O Hf Hf O O O O O O Hf O O Hf Hf O O O O Hf O O Hf O O O Hf O Hf O O O O O Ca O Ca Al Al Al Ca O O O Al Ca O O", "tags": "010100010111011111010101011000001110111100011011101101011010000110011010122222112222222112211212121211111112222112212221112122121212211111221111111111111111111111", "positions_angstrom": [[0.085, 1.847, 6.09], [1.054, 8.147, 9.15], [5.733, 1.923, 8.753], [9.681, 2.562, 12.068], [9.48, 2.924, 5.459], [9.494, 8.159, 6.03], [8.336, 3.964, 6.086], [2.666, 7.55, 12.975], [6.788, 7.422, 5.8], [3.064, 2.5, 11.194], [6.885, 2.088, 9.91], [1.642, 0.926, 15.236], [6.843, 3.628, 5.511], [3.325, 6.774, 11.696], [4.71, 7.011, 10.908], [3.362, 3.482, 12.415], [5.719, 7.486, 12.128], [9.795, 9.488, 12.614], [8.656, 5.58, 5.982], [8.233, 7.498, 12.816], [0.212, 9.227, 6.381], [0.166, 3.342, 11.121], [4.4, 2.756, 8.358], [7.04, 3.658, 10.237], [8.275, 7.118, 6.462], [8.847, 7.178, 9.495], [1.321, 8.972, 10.443], [4.267, 8.167, 5.019], [3.259, 9.254, 5.769], [3.869, 7.798, 8.137], [1.657, 8.867, 5.658], [5.261, 3.991, 5.772], [9.178, 1.342, 16.601], [8.1, 5.99, 10.3], [2.86, 9.128, 12.791], [4.216, 2.88, 5.147], [5.453, 0.488, 13.595], [6.844, 0.644, 12.761], [6.83, 6.735, 13.042], [3.722, 3.059, 9.798], [1.594, 2.156, 5.541], [10.28, 0.24, 5.894], [2.362, 7.375, 8.565], [4.655, 7.955, 9.585], [1.564, 2.359, 14.509], [8.092, 7.309, 8.082], [8.323, 1.634, 9.282], [3.117, 0.406, 14.731], [5.388, 5.636, 10.364], [3.715, 9.208, 7.34], [6.851, 5.112, 10.773], [8.609, 8.528, 10.349], [5.203, 6.975, 5.698], [6.919, 5.181, 12.463], [8.313, 3.641, 7.666], [6.58, 1.548, 11.416], [8.526, 8.872, 11.918], [0.012, 2.103, 7.692], [10.419, 6.95, 9.296], [4.516, 6.73, 7.138], [3.172, 1.799, 5.818], [5.078, 5.465, 5.072], [3.427, 1.845, 7.429], [1.745, 4.947, 14.296], [10.027, 3.675, 9.665], [3.462, 0.288, 5.262], [4.916, 3.97, 7.385], [8.001, 1.187, 13.788], [3.366, 0.983, 11.703], [9.313, 2.744, 8.56], [0.595, 5.464, 13.2], [0.502, 9.185, 8.0], [0.303, 0.041, 14.864], [4.29, 4.356, 21.168], [1.813, 2.6, 22.926], [4.622, 6.105, 22.98], [9.872, 2.598, 22.981], [1.813, 6.103, 22.927], [8.186, 9.311, 15.137], [9.35, 5.943, 17.48], [3.179, 9.602, 21.453], [7.062, 9.604, 22.925], [5.767, 7.851, 22.555], [0.516, 4.347, 22.556], [4.29, 0.853, 21.169], [1.762, 7.853, 20.967], [0.515, 7.849, 22.554], [8.125, 7.588, 17.076], [6.746, 1.142, 17.21], [0.518, 0.848, 22.556], [8.43, 9.601, 21.453], [9.66, 5.395, 13.857], [4.27, 5.924, 16.795], [9.542, 0.85, 21.168], [4.128, 4.716, 18.514], [7.012, 7.849, 20.968], [5.668, 3.746, 17.632], [1.813, 9.6, 22.926], [4.343, 0.998, 18.232], [7.064, 6.104, 22.927], [0.314, 6.633, 16.208], [2.975, 9.38, 19.281], [5.796, 4.785, 15.805], [7.712, 5.001, 16.702], [5.635, 6.54, 18.788], [1.362, 7.935, 18.933], [0.998, 4.019, 18.908], [3.178, 6.104, 21.453], [5.765, 0.851, 22.555], [4.621, 9.601, 22.98], [7.06, 2.6, 22.925], [4.353, 7.943, 18.069], [9.573, 0.703, 18.504], [9.873, 6.099, 22.978], [1.762, 4.352, 20.97], [4.221, 3.73, 15.076], [8.429, 2.598, 21.454], [8.429, 6.099, 21.453], [4.619, 2.605, 22.981], [8.195, 9.771, 19.256], [2.986, 2.93, 19.309], [3.182, 7.129, 14.461], [9.54, 4.347, 21.169], [6.879, 3.132, 15.321], [3.179, 2.604, 21.453], [7.012, 0.851, 20.969], [9.772, 3.962, 17.768], [5.764, 4.353, 22.556], [7.833, 2.969, 17.209], [7.01, 4.353, 20.97], [3.142, 6.325, 19.36], [1.762, 0.854, 20.968], [9.54, 7.85, 21.166], [7.194, 7.809, 18.881], [8.416, 6.293, 19.33], [0.46, 6.102, 18.891], [6.158, 0.625, 18.974], [2.283, 4.54, 17.455], [4.291, 7.853, 21.166], [9.872, 9.599, 22.98], [2.396, 0.865, 18.701], [8.152, 2.152, 19.148], [2.289, 6.153, 15.974], [5.635, 9.227, 19.114], [7.191, 9.728, 12.119], [1.461, 2.359, 10.846], [2.452, 7.822, 17.241], [1.073, 7.054, 12.992], [10.007, 8.03, 14.409], [1.833, 0.983, 16.853], [5.011, 1.496, 15.804], [7.044, 8.165, 15.779], [3.798, 0.058, 13.138], [9.014, 0.361, 15.022], [8.407, 3.53, 13.519], [0.75, 4.716, 11.781], [6.558, 6.69, 14.665], [5.57, 8.501, 16.622], [2.794, 3.523, 14.051], [0.984, 0.114, 11.692], [0.544, 2.007, 18.994], [0.417, 9.681, 18.659]]}, "structure_after_r2SCAN": {"cell_angstrom": [10.5, 10.5, 28.0], "elements": "Si Si O O O O Si Si O Si Si Si O O Si O O O O O Si Si Si O Si Si O O Si Si O Si O O O O O Si Si O O O O O O O O O O O Si O Si O O O Si O O O Si O O O O O O O O Si Si O O O O O O O O Hf Hf O Hf Hf O O Hf O O Hf Hf O O O Hf O O O O O O O Hf O O Hf Hf Hf Hf O O Hf Hf O O O Hf Hf O O O O O O Hf O O Hf Hf O O O O Hf O O Hf O O O Hf O Hf O O O O O Ca O Ca Al Al Al Ca O O O Al Ca O O", "tags": "010100010111011111010101011000001110111100011011101101011010000110011010122222112222222112211212121211111112222112212221112122121212211111221111111111111111111111", "positions_angstrom": [[0.085, 1.847, 6.09], [1.069, 8.163, 9.148], [5.733, 1.923, 8.753], [9.675, 2.724, 12.035], [9.48, 2.924, 5.459], [9.494, 8.159, 6.03], [8.336, 3.964, 6.086], [2.621, 7.741, 12.848], [6.788, 7.422, 5.8], [3.06, 2.671, 11.159], [6.869, 2.192, 9.895], [1.583, 1.176, 15.108], [6.843, 3.628, 5.511], [3.309, 6.926, 11.621], [4.709, 7.125, 10.859], [3.348, 3.687, 12.351], [5.725, 7.658, 12.036], [9.79, 9.728, 12.446], [8.656, 5.58, 5.982], [8.243, 7.715, 12.725], [0.212, 9.227, 6.381], [0.156, 3.494, 11.076], [4.4, 2.756, 8.358], [7.028, 3.778, 10.169], [8.275, 7.118, 6.462], [8.85, 7.251, 9.486], [1.373, 8.988, 10.433], [4.267, 8.167, 5.019], [3.259, 9.254, 5.769], [3.869, 7.798, 8.137], [1.657, 8.867, 5.658], [5.261, 3.991, 5.772], [9.141, 1.675, 16.442], [8.099, 6.1, 10.339], [2.81, 9.322, 12.706], [4.216, 2.88, 5.147], [5.426, 0.589, 13.554], [6.799, 0.811, 12.706], [6.852, 6.935, 12.942], [3.735, 3.166, 9.764], [1.594, 2.156, 5.541], [10.28, 0.24, 5.894], [2.362, 7.375, 8.565], [4.68, 8.05, 9.538], [1.514, 2.61, 14.397], [8.092, 7.309, 8.082], [8.32, 1.682, 9.338], [3.056, 0.626, 14.645], [5.362, 5.731, 10.345], [3.715, 9.208, 7.34], [6.83, 5.221, 10.74], [8.586, 8.653, 10.248], [5.203, 6.975, 5.698], [6.887, 5.354, 12.435], [8.313, 3.641, 7.666], [6.488, 1.747, 11.411], [8.518, 9.075, 11.794], [0.012, 2.103, 7.692], [10.42, 6.99, 9.337], [4.516, 6.73, 7.138], [3.172, 1.799, 5.818], [5.078, 5.465, 5.072], [3.427, 1.845, 7.429], [1.682, 5.186, 14.217], [10.018, 3.747, 9.611], [3.462, 0.288, 5.262], [4.916, 3.97, 7.385], [7.93, 1.426, 13.705], [3.37, 1.16, 11.661], [9.313, 2.744, 8.56], [0.529, 5.67, 13.115], [0.502, 9.185, 8.0], [0.248, 0.281, 14.753], [4.218, 4.742, 20.975], [1.741, 2.986, 22.732], [4.55, 6.491, 22.786], [9.8, 2.984, 22.787], [1.742, 6.489, 22.733], [8.154, 9.6, 14.969], [9.284, 6.288, 17.305], [3.108, 9.988, 21.259], [6.99, 9.99, 22.731], [5.695, 8.237, 22.361], [0.444, 4.734, 22.362], [4.218, 1.239, 20.975], [1.69, 8.239, 20.774], [0.443, 8.235, 22.361], [8.074, 7.925, 16.896], [6.713, 1.468, 17.042], [0.446, 1.234, 22.362], [8.358, 9.987, 21.259], [9.597, 5.59, 13.77], [4.231, 6.254, 16.648], [9.47, 1.236, 20.974], [4.099, 5.072, 18.362], [6.94, 8.235, 20.774], [5.64, 4.097, 17.513], [1.741, 9.987, 22.732], [4.287, 1.37, 18.031], [6.992, 6.49, 22.734], [0.266, 6.982, 16.055], [2.911, 9.746, 19.09], [5.737, 5.108, 15.647], [7.645, 5.341, 16.539], [5.582, 6.923, 18.631], [1.299, 8.288, 18.728], [0.941, 4.386, 18.718], [3.107, 6.491, 21.26], [5.693, 1.237, 22.362], [4.55, 9.988, 22.786], [6.988, 2.987, 22.731], [4.297, 8.308, 17.89], [9.537, 1.07, 18.346], [9.801, 6.485, 22.784], [1.69, 4.738, 20.776], [4.158, 4.012, 14.991], [8.357, 2.985, 21.26], [8.358, 6.486, 21.259], [4.548, 2.991, 22.787], [8.125, 10.147, 19.081], [2.944, 3.296, 19.144], [3.189, 7.332, 14.317], [9.468, 4.733, 20.975], [6.806, 3.441, 15.189], [3.108, 2.99, 21.259], [6.94, 1.237, 20.775], [9.72, 4.314, 17.581], [5.693, 4.739, 22.363], [7.784, 3.331, 17.048], [6.938, 4.739, 20.776], [3.08, 6.698, 19.168], [1.69, 1.24, 20.774], [9.469, 8.236, 20.972], [7.14, 8.196, 18.685], [8.359, 6.679, 19.148], [0.401, 6.454, 18.709], [6.097, 0.995, 18.792], [2.246, 4.862, 17.286], [4.219, 8.24, 20.973], [9.8, 9.985, 22.786], [2.358, 1.236, 18.539], [8.101, 2.523, 18.978], [2.239, 6.449, 15.842], [5.569, 9.606, 18.923], [7.183, 9.93, 12.003], [1.461, 2.528, 10.818], [2.407, 8.166, 17.053], [1.028, 7.252, 12.895], [10.021, 8.363, 14.281], [1.731, 1.265, 16.724], [4.981, 1.793, 15.654], [6.996, 8.478, 15.593], [3.764, 0.224, 13.085], [8.976, 0.649, 14.915], [8.364, 3.726, 13.418], [0.705, 4.897, 11.71], [6.525, 6.971, 14.552], [5.541, 8.84, 16.452], [2.742, 3.779, 13.965], [1.029, 0.243, 11.515], [0.497, 2.382, 18.825], [0.331, 10.02, 18.504]]}, "run_times": ["melt and quench of 2 cells with the learned potential PET-MAD, 64 runs (162 atoms): 1,917 to 4,628 s each on 4 vCPUs (AMD EPYC, Intel Xeon).", "r²SCAN relaxation, 128 runs (162 atoms): 103 to 1,247 s each on 16 vCPUs (AMD EPYC, Intel Xeon).", "HSE06 single point, 4 runs (162 atoms): 404 to 486 s each on 16 vCPUs (AMD EPYC)."]}